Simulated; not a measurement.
{"formula": "Mn2PaO6", "space_group": "I4/mmm", "property": "band gap", "method": {"name": "HSE06, without phonons or spin–orbit coupling", "program": "dft", "known_error": "In our tests HSE06 left no gap in two magnets that are measured to have one of about 1 eV or more."}, "notes": ["The calculation keeps the crystal's symmetry, so it could miss a gap that needs orbitals or charges to order, or atoms to pair.", "The remaining notes are on the crystal's structure and ground state.", "Few compounds of Pa have been made, so a missing competing phase is likelier than usual.", "r²SCAN+U can choose the wrong magnetic order, or give one to a crystal that really has none."], "caution": "The crystal's structure or ground state is in some doubt; see the notes after the results.", "structure": {"cell": {"a": 3.974, "c": 12.202}, "sites": [["Mn", "4d", 0, 0.5, 0.25], ["Pa", "2a", 0, 0, 0], ["O", "4e", 0, 0, 0.2418], ["O", "8g", 0, 0.5, 0.0983]], "relaxed_in": "r²SCAN+U (U = 1.7 eV on Mn)", "starting_structure": "a calculated one from the Alexandria database"}, "values": {"band_gap_eV": 0.0, "sizes_of_the_largest_moments_within_atomic_spheres_μB": {"Mn": 2.96}}, "ground_state": {"method": "r²SCAN+U", "program": "dft", "energy_above_hull_meV_per_atom": 107, "band_gap_eV": 0.0, "band_gap_with_spin_orbit_eV": 0.0, "magnetic_order": "antiferromagnetic"}, "notes_on_the_results": {"notes": ["The remaining notes are on the crystal's structure and ground state.", "The Mn ions lie on a symmetry axis and, by a rough count from the net moment, may have their d level partly filled, and no run started from a Jahn–Teller distortion that alternates from ion to ion. So r²SCAN+U could have missed a gap that needs such a distortion, or an order of the orbitals or charges.", "The crystal comes out as a metal with its U, which suits insulators: a U favours moments, and an order of charges or orbitals that would open a gap can be missed."]}, "run_times": {"this_property": ["HSE06 single point with band energies, 2 runs (9 atoms, 147 k-points, bands at 8 k-points, spin-polarised): 2.0 to 4.3 min each on 16 vCPUs (Intel Xeon).", "PBEsol+U single point, 3 runs (9 atoms, 32 k-points, spin-polarised): 5 to 8 s each on 4 vCPUs (Intel Xeon), summing to 21 s.", "PBEsol+U search for the lowest filling of the orbitals (9 atoms, 32 k-points, spin-polarised, light settings): 12 s on 4 vCPUs (Intel Xeon).", "Together these used 1.7 vCPU-hours."]}}